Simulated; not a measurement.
{"formula": "BaSrAu2Bi2", "space_group": "P-3m1", "property": "electric field gradients and quadrupole couplings", "method": {"name": "r²SCAN+rVV10", "program": "dft", "known_error": "These runs use's own PAW data, which differ from the ground state's."}, "notes": ["Spin–orbit coupling is left out, which can move the gradients at and beside Au and Bi. In our tests it moved some heavy elements' by next to nothing, and Bi's in Bi₂Se₃ by over half."], "caution": "Some of these results are doubtful; see the notes after them.", "structure": {"cell": {"a": 4.866, "c": 8.967}, "sites": [["Ba", "1a", 0, 0, 0], ["Sr", "1b", 0, 0, 0.5], ["Au", "2d", "1/3", "2/3", 0.2744], ["Bi", "2d", "1/3", "2/3", 0.7457]], "relaxed_in": "r²SCAN+rVV10", "starting_structure": "a calculated one from the Open Quantum Materials Database"}, "values": {"sites": {"Ba": {"Vzz_1e21_V_per_m2": 0.57, "asymmetry": 0.0, "isotope": "137Ba", "quadrupole_coupling_size_MHz": 3.25, "highest_NQR_line_MHz": 1.62}, "Sr": {"Vzz_1e21_V_per_m2": 0.38, "asymmetry": 0.0, "isotope": "87Sr", "quadrupole_coupling_size_MHz": 2.78, "highest_NQR_line_MHz": 0.464}, "Au": {"Vzz_1e21_V_per_m2": 31.7, "asymmetry": 0.0, "isotope": "197Au", "quadrupole_coupling_size_MHz": 419, "highest_NQR_line_MHz": 209}, "Bi": {"Vzz_1e21_V_per_m2": -56.4, "asymmetry": 0.0, "Vzz_axis": "along c", "isotope": "209Bi", "quadrupole_coupling_size_MHz": 576, "highest_NQR_line_MHz": 95.9}}}, "ground_state": {"method": "r²SCAN+rVV10", "program": "dft", "energy_above_hull_meV_per_atom": 0, "magnetic_order": "none"}, "notes_on_the_results": {"notes": ["The gradients are for atoms at rest. Vzz is the tensor's principal value of largest size. A coupling is the size of eQVzz/h, for the isotope's tabulated quadrupole moment Q (Stone, IAEA, INDC(NDS)-0833, 2021, and for Bi arXiv:2503.19488).", "By Löwdin's projections in the DFT code, Bi's p orbital along the axis of Vzz holds 1.44 electrons, and the two across it 1.20 each on average. These counts move charge from anions to cations, so they compare only between sites with like neighbours, and to about 0.03 electron. In our tests such counts followed large changes of a gradient, but not always those of about 10%.", "The gradient at Au is less sure than the known error says. Those of linear gold(I) were 11 to 38% too small, and those of square-planar gold(III) up to 1.9 mm/s off, most of all where the measured one is near zero.", "At Ba, Sr and Au, a coarser mesh of k-points may change the gradient by up to a quarter, or by 0.04 × 10²¹ V/m² where it is small.", "The remaining notes are on the crystal's structure and ground state.", "The crystal's relaxation began in space group P3m1 with 6 atoms in the primitive cell, and ended within 0.03 Å of the higher symmetry of space group P-3m1."]}, "run_times": {"this_property": ["r²SCAN+rVV10 single point with electric field gradients (6 atoms, 2,601 k-points): 89 s on 4 vCPUs (Intel Xeon).", "r²SCAN+rVV10 single point with electric field gradients on a coarser k-mesh as a check (6 atoms, 1,183 k-points): 53 s on 4 vCPUs (Intel Xeon).", "r²SCAN+rVV10 single point (6 atoms, 576 k-points): 35 s on 4 vCPUs (AMD EPYC).", "Together these used 12 vCPU-minutes."]}}